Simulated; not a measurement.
{"formula": "YScO3", "space_group": "Pnma", "property": "vacancy", "of": {"defect": "O vacancy", "site": ["O", "8d", 0.1939, 0.5677, 0.691], "charge": 0}, "method": {"name": "r²SCAN supercell, relaxed in a fixed cell", "program": "dft", "known_error": "In 25 pure metals the vacancy's energy was 0.3 eV from the measured one on average and up to 1.1 eV off, and O's in twelve oxides 0.8 eV and up to 1.9; no alloy or metallic compound was checked, and of magnetic compounds only two oxides, whose O vacancies were 0.3 and 0.9 eV too high."}, "notes": ["It is in a supercell of 80 atoms that repeats every 10.8 Å.", "In the compound the chemical potential of O is at most its element's, and wherever it is lower, the vacancy costs less by as much.", "Only the neutral defect was calculated, though in a crystal with a gap a charged one may cost less.", "An element's sites are numbered in the order in which the structure lists them.", "The remaining notes are on the crystal's structure and ground state.", "The gap in r²SCAN is typically 20 to 30% too narrow, by our tests."], "structure": {"cell": {"a": 5.712, "b": 7.911, "c": 5.421}, "sites": [["Y", "4c", 0.0631, 0.25, 0.4803], ["Sc", "4a", 0, 0, 0], ["O", "4c", 0.4433, 0.25, 0.6292], ["O", "8d", 0.1939, 0.5677, 0.691]], "relaxed_in": "r²SCAN", "starting_structure": "a calculated one from the Materials Project"}, "values": {"formation_energy_with_its_atom_put_in_its_element_eV": 7.01, "the_same_with_no_atom_moved_eV": 7.06, "element_as": "O₂ molecules", "change_of_net_moment_muB": 0.0}, "ground_state": {"method": "r²SCAN", "program": "dft", "energy_above_hull_meV_per_atom": 15, "magnetic_order": "none"}, "notes_on_the_results": {"notes": ["Of the sites that DFT relaxed, the cheapest is O2.", "Relaxing moves the nearest atoms: 2 Sc by 0.02 Å outwards on average; 1 Y by 0.02 Å inwards.", "The crystal's gap in r²SCAN is 5.06 eV, and the vacancy leaves 2.0 electrons in it, about 3.1 eV above the valence band. Its empty levels lie down to about 0.3 eV under the conduction band.", "A learned potential (PET-OMat) gave DFT its first guesses, and found no other low minimum by pushing the atoms around this vacancy. Also relaxed: O1, 0.13 eV higher (its largest move is Y's 0.05 Å and its highest filled level lies about 3.2 eV above the valence band)."]}, "run_times": {"this_property": ["The learned potential PET-OMat, relaxations of a supercell with a vacancy (79 atoms, 2 defect positions): 40 s on 16 vCPUs (AMD EPYC).", "r²SCAN relaxation in a fixed cell, 3 runs (8 k-points): from 22 s (79 atoms, 6 steps) to 43 s (79 atoms, 7 steps) on 16 vCPUs (AMD EPYC), summing to 87 s.", "r²SCAN single point, 8 runs (79 atoms): from 16 s (8 k-points) to 42 s (16 k-points) on 16 vCPUs (AMD EPYC), summing to 4.4 min.", "r²SCAN single point, 2 runs (20 atoms): 8 s (32 k-points) and 10 s (64 k-points) on 4 vCPUs (AMD EPYC).", "Together these used 1.8 vCPU-hours.", "Its runs, timed or not, include those on the perfect crystal, but not any shared ones behind its element's energy."]}}